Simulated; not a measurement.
{"formula": "In2Te2Se", "space_group": "Cc", "property": "electronic permittivity and Born charges", "method": {"name": "HSE06 perturbation theory, with the ions held, on the structure from r²SCAN+rVV10", "program": "dft", "known_error": "In our tests of HSE06 on 19 crystals without moments, the electronic permittivity was typically 2% from the measured one, and at worst 35% too low."}, "notes": ["Those differ slightly, which adds to the error of any difference between the runs, and can by itself fail a check.", "The indices and the reflectance, at normal incidence, hold well below the gap and above the vibrations, and the polarisability is by Clausius and Mossotti's relation. A single permittivity is a mean over directions, and the single index and the reflectance follow from the mean electronic permittivity. The principal indices are listed lowest first, and the birefringence is their spread.", "Tensors have x along a and y in the plane of a and b, and a Born tensor is that of the atom at its site's listed position, with a row for each direction of the field. An element's sites are numbered in the structure's order.", "The structure's stability wasn't tested in HSE06.", "The values leave out spin–orbit coupling.", "The remaining notes are on the crystal's structure and ground state.", "The gap in r²SCAN+rVV10 is typically 20 to 30% too narrow, by our tests.", "With spin–orbit coupling a gap in r²SCAN+rVV10 is usually too narrow, so it needn't be nearer the real one than the gap without."], "caution": "Some of these results are doubtful; see the notes after them.", "values": {"electronic_permittivity": 7.7, "refractive_index": 2.77, "principal_refractive_indices": [2.736, 2.77, 2.817], "birefringence": 0.081, "reflectance_below_the_gap": 0.221, "electronic_polarisability_Å3_per_formula_unit": 28.0, "electronic_permittivity_tensor": [[7.82, 0, -0.13], [0, 7.49, 0], [-0.13, 0, 7.79]], "born_charges_e": [{"site": "In1", "mean": 2.79, "tensor": [[2.81, 0.43, -0.21], [-0.77, 2.72, -0.09], [-0.22, -0.09, 2.84]]}, {"site": "In2", "mean": 2.76, "tensor": [[2.82, 0.57, 0], [-0.57, 2.6, -0.36], [0.11, 0.56, 2.87]]}, {"site": "Te1", "mean": -1.73, "tensor": [[-2.12, -0.59, -0.29], [-0.51, -1.11, 0.43], [-0.25, 0.49, -1.96]]}, {"site": "Te2", "mean": -1.83, "tensor": [[-1.0, -0.14, 0.58], [0.02, -2.3, 0.08], [0.45, -0.09, -2.18]]}, {"site": "Se", "mean": -2.0, "tensor": [[-2.51, -0.53, -0.08], [-0.58, -1.9, 0.22], [-0.09, 0.02, -1.57]]}]}, "structure": {"cell": {"a": 7.445, "b": 12.829, "c": 7.536, "beta": 109.44}, "sites": [["In", "4a", 0, 0.0895, 0], ["In", "4a", 0.046, 0.2575, 0.5094], ["Te", "4a", 0.1494, 0.2773, 0.9034], ["Te", "4a", 0.1939, 0.076, 0.3937], ["Se", "4a", 0.1397, 0.4185, 0.3629]], "relaxed_in": "r²SCAN+rVV10", "starting_structure": "a calculated one, made by putting other elements into a structure from the Materials Project or the Crystallography Open Database and relaxing it with the learned potential PET-OMat"}, "ground_state": {"method": "r²SCAN+rVV10", "program": "dft", "energy_above_hull_meV_per_atom": 11, "magnetic_order": "none"}, "notes_on_the_results": {"notes": ["The field's k-mesh was a little too coarse. So HSE06's response is corrected by two thirds of the change that r²SCAN shows from that mesh to a converged one, since HSE06's electronic permittivity changed by about that share in our tests. Uncorrected, the mean electronic permittivity is 7.63.", "Where the gap without exact exchange is narrow or closed, as it is here, HSE06's electronic permittivity can be far off."]}, "run_times": {"this_property": ["HSE06 single point (10 atoms, 3×3×3 k-mesh): 31 s on 16 vCPUs (AMD EPYC).", "HSE06 DFPT permittivity and Born charges with their ground state, 2 runs (10 atoms): 13 min (3×3×3 k-mesh) and 8.6 h (96 k-points) on 32 vCPUs.", "r²SCAN DFPT permittivity and Born charges with their ground state, 2 runs (10 atoms): 1.8 min (3×3×3 k-mesh) and 8.9 min (96 k-points) on 16 vCPUs.", "r²SCAN DFPT permittivity and Born charges with their ground state (10 atoms, 84 k-points, 288-point k-mesh for the density and further k-points of its own for the field's response): 2.4 min on 16 vCPUs (AMD EPYC).", "Together these used 286 vCPU-hours."]}}